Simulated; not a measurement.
{"formula": "Na6Fe2(CO3)4(SO4)", "space_group": "Fddd", "property": "band gap", "method": {"name": "HSE06, without phonons or spin–orbit coupling", "program": "dft", "known_error": "In our tests on 44 magnetic insulators of 3d metals, HSE06 missed the measured gap, mostly an edge of absorption, by 0.7 eV on average, and was usually too wide."}, "notes": ["Excitations within a partly filled d shell can absorb light far below this gap.", "Coordinates of k are in the reciprocal axes of the conventional cell.", "The remaining notes are on the crystal's structure and ground state.", "r²SCAN+U can choose the wrong magnetic order, or give one to a crystal that really has none.", "With a U, an order of the d orbitals can distort a crystal far more than it really does."], "structure": {"origin_choice": 2, "cell": {"a": 13.797, "b": 13.896, "c": 13.998}, "sites": [["Na", "16e", 0.4087, 0.125, 0.125], ["Na", "16f", 0.125, 0.4093, 0.125], ["Na", "16g", 0.125, 0.125, 0.4106], ["Fe", "16c", 0, 0, 0], ["C", "32h", 0.0309, 0.0302, 0.221], ["S", "8b", 0.125, 0.125, 0.625], ["O", "32h", 0.0188, 0.0991, 0.2811], ["O", "32h", 0.0292, 0.2679, 0.4022], ["O", "32h", 0.0628, 0.0633, 0.5637], ["O", "32h", 0.1022, 0.2792, 0.018]], "relaxed_in": "r²SCAN+U (U = 2.5 eV on Fe)", "starting_structure": "a calculated one from the Materials Project"}, "values": {"band_gap_eV": 4.13, "gap_type": "direct", "valence_top_at": "zone-boundary point k = (1, 0, 0)", "conduction_bottom_at": "zone-boundary point k = (1, 0, 0)", "least_direct_gap_eV": 4.13, "sizes_of_the_largest_moments_within_atomic_spheres_μB": {"Fe": 3.49}}, "ground_state": {"method": "r²SCAN+U", "program": "dft", "energy_above_hull_meV_per_atom": 0, "band_gap_eV": 3.39, "magnetic_order": "antiferromagnetic"}, "notes_on_the_results": {"notes": ["The valence bands are as high at the zone-boundary point k = (0.5, 0.5, 0.5), to within 0.01 eV.", "The remaining notes are on the crystal's structure and ground state.", "The crystal's relaxation began in space group Fd-3 with 58 atoms in the primitive cell, and didn't keep that symmetry."]}, "run_times": {"this_property": ["HSE06 single point with band energies (58 atoms, 2×2×2 k-mesh, bands at 1 k-point, spin-polarised): 69 s on 32 vCPUs (AMD EPYC)."]}}